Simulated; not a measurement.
{"formula": "K4Na2Si6O15", "space_group": "C2/c", "property": "point defect", "of": {"defect": "K vacancy", "site": ["K", "8f", 0.0634, 0.1257, 0.1686]}, "method": {"name": "r²SCAN supercell at one k-point, searched from several starting structures in PBEsol, corrected for its size, and set against HSE06's band edges", "program": "VASP 6.6.1, with our DFT code for the band edges and the permittivity, and pydefect 0.10.1 for the correction"}, "notes": ["The remaining notes are on the crystal's structure and ground state.", "The gap in r²SCAN is typically 20 to 30% too narrow, by our tests."], "caution": "Some of these results are doubtful; see the notes after them.", "values": {"stable_charges": null, "transition_levels": null, "formation_energy_with_fermi_level_at_valence_band_top_eV": null, "formation_energy_with_fermi_level_in_mid_gap_eV": null}, "structure": {"cell": {"a": 19.759, "b": 7.329, "c": 12.685, "beta": 117.91}, "sites": [["K", "8f", 0.0634, 0.1257, 0.1686], ["K", "8f", 0.2479, 0.3167, 0.1634], ["Na", "8f", 0.0813, 0.4121, 0.5904], ["Si", "8f", 0.0665, 0.2463, 0.887], ["Si", "8f", 0.1507, 0.1076, 0.5007], ["Si", "8f", 0.1746, 0.4531, 0.3856], ["O", "4e", 0, 0.7249, 0.25], ["O", "8f", 0.0422, 0.3157, 0.9815], ["O", "8f", 0.0867, 0.0254, 0.8961], ["O", "8f", 0.1321, 0.3089, 0.435], ["O", "8f", 0.1441, 0.1144, 0.6194], ["O", "8f", 0.1457, 0.3434, 0.9021], ["O", "8f", 0.1596, 0.4164, 0.2545], ["O", "8f", 0.234, 0.04, 0.5144]], "relaxed_in": "r²SCAN", "starting_structure": "a measured one from the Crystallography Open Database"}, "ground_state": {"method": "r²SCAN", "program": "our DFT code", "energy_above_hull_meV_per_atom": 4, "magnetic_order": "none"}, "notes_on_the_results": {"notes": ["Charges from +1 to −1 were calculated, in a supercell of 108 atoms whose images lie 10.5 Å apart. There, at one mean-value k-point, away from Γ, VASP relaxed seven defect structures with PBEsol, and then, with r²SCAN, the best at each charge that the defect held. A relaxation stops, often at its first step in the second functional, once it is predicted to gain under 4 meV more in the first or 8 meV in the second, and that gain is counted. One that runs out of steps may have up to 50 meV left. The size correction (after Kumagai and Oba) uses a static permittivity of 5.1 to 6.9 by axis. Of two sites it is on the one that is lowest at a charge of −1, by 0.03 eV in PBEsol. Its other charges were started only there, and on another site its levels may differ.", "The band edges are HSE06's, by our DFT code, 6.0 eV apart. Aligned by the mean electrostatic potential, HSE06's valence-band top lies 0.82 eV below r²SCAN's, and its conduction-band bottom 0.27 eV above r²SCAN's, whose gap is 4.90 eV with the supercell's settings. Unless it is said below, a deep level stays put while those edges move, so its depth changes by that edge's shift.", "The defect's levels aren't settled, since at a charge of +1 the whole cell rearranged. Started from the same rearrangement, the perfect supercell gains nothing that matters in PBEsol, so the rearrangement is the defect's own, and reaches too far for this cell.", "The study goes on without counting those runs of the defect, so none of the numbers below is settled. That leaves no calculated state at a charge of +1, though one there may be stable. It may lie far lower, so any formation energy below may be far too high, and any charge beyond those that were calculated is a guess. As the Fermi level rises through the gap, the defect's charge goes from 0 to −1. (0/−1) lies 2.11 eV above the valence-band top and 3.88 eV below the conduction-band bottom: its hole traps itself on a single O (one with 1 K, 2 Na and 1 Si neighbours). That comes from the closed shell's own orbital, counted from the band edge, which avoids the self-interaction that spreads such a carrier. This level moves with that edge, so HSE06's shift is no part of its depth.", "At a charge of −1, its 5 nearest O (at first 2.61 to 2.92 Å away) move by up to 0.7 Å outwards. At a charge of 0 the defect has the trapped hole. 89% of its orbital is on one O. The O's bond to Si, of 1.56 Å, lengthens by 0.10 Å, its 2 bonds to Na, of 2.22 to 2.25 Å, lengthen by between 0.11 and 0.18 Å, and its bond to K, of 3.25 Å, lengthens by 0.31 Å.", "Formation energy, not settled: 0.71 eV with the Fermi level in mid-gap (1.59 eV at the valence-band top and −2.28 eV at the conduction-band bottom), under the conditions of growth that favour the defect most, with a chemical potential, counted from the element at 0 K, of −2.63 eV for K, in equilibrium with O₂ gas at 1000 K and 1 bar, solid K₂Si₂O₅ (structure by analogy) and solid K₂Si₄O₉ from the Materials Project. Under the conditions that favour it least, it costs 2.03 eV more. Where the energy is below zero, the defect would form until it had moved the Fermi level. These energies put the crystal 4 meV per atom above its competing phases of other formulas, which is within the functional's error, so it is taken as level with them, which narrows the chemical potentials' range or fixes them.", "At a charge of 0 the defect can capture an electron from the conduction-band bottom, which frees 3.88 eV. Its luminescence isn't settled, since its levels aren't, so these numbers are only for information. The atoms then move, by 3.7 amu^½ Å in mass-weighted distance, and give 1.43 eV to phonons, so the emission peaks at 2.44 eV. Of that relaxation, 0.41 eV is the correction for the cell's size, mostly for the ions' polarisation beyond it. The motion and its forces are only those within the cell. By the forces that set off that motion, the phonons' mean energy is 88 meV, and so the Huang–Rhys factor is 16. That makes the band 0.84 eV wide at half its height in the cold, and 0.86 eV at 300 K. The two states' parabolas cross 1.0 eV up, which is the classical barrier to capture without light. Any error in HSE06's gap passes into these energies.", "At a charge of +1 at least one starting structure didn't settle, or rearranged the whole cell, and is left out.", "These further numbers aren't settled. A state at a charge of +1 isn't counted, since the whole cell rearranged. If it is counted, then by r²SCAN's own states, at +1, 0 and −1, without the trapped one, (+1/−1) lies 0.62 eV above the valence-band top."], "on_the_method": {"known_error": "This sort of defect wasn't checked systematically, but donors' levels deeper than 0.1 eV were 0.4 eV from measured ones on average, and anion vacancies' 0.6 eV; formation energies were 0.5 eV off for Schottky and Frenkel pairs, nearly all in halides, and a like calculation of neutral oxygen vacancies was 0.8 eV off."}}, "run_times": {"this_property": ["Our DFT code, r²SCAN single point (54 atoms, 16 k-points): 23 s on 4 vCPUs (AMD EPYC).", "Our DFT code, HSE06 single point with band energies (54 atoms, 12 k-points, bands at 2 k-points): 6.3 min on 32 vCPUs (Intel Xeon).", "Our DFT code, r²SCAN single point with band energies (54 atoms, 30 k-points, bands at 4 k-points): 27 s on 4 vCPUs (Intel Xeon 6975P-C).", "Our DFT code, r²SCAN DFPT Γ-point phonons, permittivity and Born charges with their ground state (54 atoms, 16 k-points, further k-points of its own for the field's response): 2.1 min on 16 vCPUs (AMD EPYC).", "pydefect, finite-size charge corrections, 15 runs: 2 to 3 s each on 4 vCPUs (AMD EPYC), summing to 40 s.", "Its runs, timed or not, include those on the perfect crystal, and any on an element, but not those behind its hull of competing phases."]}}